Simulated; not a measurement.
{"formula": "Sr3CaMn2FeO10", "space_group": "I4mm", "property": "band gap", "method": {"name": "HSE06, without phonons or spin–orbit coupling", "program": "dft", "known_error": "In our tests HSE06 and r²SCAN disagreed on which magnets are half-metals, as on Co₂MnSi and Co₂FeSi, and we have no test of one spin's gap against measurement."}, "notes": ["HSE06 exaggerates a metal's splitting of the spins, and can make a half-metal of one that really has no such gap, or no moments.", "The calculation keeps the crystal's symmetry, so it could miss a gap that needs orbitals or charges to order, or atoms to pair.", "The remaining notes are on the crystal's structure and ground state.", "r²SCAN+U can choose the wrong magnetic order, or give one to a crystal that really has none."], "caution": "The crystal's structure or ground state is in some doubt; see the notes after the results.", "values": {"band_gap_eV": 0.0, "gap_of_one_spin_eV": 1.86, "sizes_of_the_largest_moments_within_atomic_spheres_μB": {"Fe": 3.47, "Mn": 2.62}}, "structure": {"cell": {"a": 3.8, "c": 27.49}, "sites": [["Sr", "2a", 0, 0, 0], ["Sr", "2a", 0, 0, 0.1339], ["Sr", "2a", 0, 0, 0.2736], ["Ca", "2a", 0, 0, 0.4044], ["Mn", "2a", 0, 0, 0.5618], ["Mn", "2a", 0, 0, 0.8457], ["Fe", "2a", 0, 0, 0.7037], ["O", "2a", 0, 0, 0.4924], ["O", "2a", 0, 0, 0.633], ["O", "2a", 0, 0, 0.7751], ["O", "2a", 0, 0, 0.9132], ["O", "4b", 0, 0.5, 0.0639], ["O", "4b", 0, 0.5, 0.2041], ["O", "4b", 0, 0.5, 0.346]], "relaxed_in": "r²SCAN+U (U = 1.7 eV on Mn and 2.5 eV on Fe)", "starting_structure": "a calculated one from the Materials Project"}, "ground_state": {"method": "r²SCAN+U", "program": "dft", "energy_above_hull_meV_per_atom": 28, "band_gap_eV": 0.0, "magnetic_order": "ferromagnetic", "kind_of_order_is_decided_in_this_method": false}, "notes_on_the_results": {"notes": ["It is a half-metal in HSE06: the minority spin has a gap of 1.86 eV, with the Fermi level about 0.7 eV above the gap's lower edge.", "In r²SCAN+U it is a half-metal too.", "The remaining notes are on the crystal's structure and ground state.", "The magnetic order is undecided, since the lowest states are too close to rank with confidence.", "The Fe ions lie on a symmetry axis and, by a rough count from the net moment, may have their d level partly filled, and no run started from a Jahn–Teller distortion that alternates from ion to ion. So r²SCAN+U could have missed a gap that needs such a distortion, or an order of the orbitals or charges.", "The crystal comes out as a metal with its U, which suits insulators: a U favours moments, and an order of charges or orbitals that would open a gap can be missed."]}, "run_times": {"this_property": ["HSE06 single point with band energies, 2 runs (17 atoms, 81 k-points, bands at 6 k-points, spin-polarised): 70 to 83 s each on 16 vCPUs (AMD EPYC).", "PBEsol+U single point, 6 runs (17 atoms, 25 k-points, spin-polarised): 10 to 18 s each on 4 vCPUs (AMD EPYC), summing to 90 s.", "PBEsol+U search for the lowest filling of the orbitals (17 atoms, 25 k-points, spin-polarised, light settings): 1.7 min on 4 vCPUs (AMD EPYC).", "Together these used 54 vCPU-minutes."]}}